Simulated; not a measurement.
{"formula": "Zr3Pd4Sb4", "space_group": "I-42m", "property": "dielectric response", "method": {"name": "r²SCAN perturbation theory, at 0 K", "program": "dft", "known_error": "In our tests against measurements, in r²SCAN, electronic permittivities over 5, in transition metals' compounds, were typically 16% too high (12 crystals), and static ones under 20 in those compounds were 13% off (10, mostly measured at room temperature)."}, "notes": ["In our tests on crystals that have gaps under 1.5 eV and no Pb or Bi, the electronic permittivity was up to 40% off.", "The indices and the reflectance, at normal incidence, hold well below the gap and above the vibrations, and the polarisability is by Clausius and Mossotti's relation. A single permittivity is a mean over directions, and the single index and the reflectance follow from the mean electronic permittivity. The principal indices are listed lowest first, and the birefringence is their spread.", "Tensors have x along a and y in the plane of a and b, and a Born tensor is that of the atom at its site's listed position, with a row for each direction of the field. An element's sites are numbered in the structure's order.", "The listed frequencies are harmonic, at Γ and transverse, with each degenerate set given once. Stability away from Γ wasn't calculated.", "The static permittivity is for a cell that keeps its shape, so it leaves out any part from a piezoelectric strain.", "The values leave out spin–orbit coupling."], "caution": "Some of these results are doubtful; see the notes after them.", "structure": {"cell": {"a": 6.347, "c": 12.518}, "sites": [["Zr", "2a", 0, 0, 0], ["Zr", "4d", 0, 0.5, 0.25], ["Pd", "8i", 0.2401, 0.2401, 0.1288], ["Sb", "4c", 0, 0.5, 0], ["Sb", "4e", 0, 0, 0.2604]], "relaxed_in": "r²SCAN", "starting_structure": "a calculated one from the Open Quantum Materials Database"}, "values": {"static_permittivity": 20.0, "electronic_permittivity": 17.1, "ionic_permittivity": 2.89, "refractive_index": 4.13, "principal_refractive_indices": [4.118, 4.143, 4.143], "birefringence": 0.025, "reflectance_below_the_gap": 0.373, "electronic_polarisability_Å3_per_formula_unit": 50.7, "static_permittivity_tensor": [[20.1, 0, 0], [0, 20.1, 0], [0, 0, 19.7]], "electronic_permittivity_tensor": [[17.2, 0, 0], [0, 17.2, 0], [0, 0, 17.0]], "born_charges_e": [{"site": "Zr1", "mean": 2.83, "tensor": [[3.16, 0, 0], [0, 3.16, 0], [0, 0, 2.16]]}, {"site": "Zr2", "mean": 2.72, "tensor": [[2.57, 0.47, 0], [-0.47, 2.57, 0], [0, 0, 3.01]]}, {"site": "Pd", "mean": -2.7, "tensor": [[-2.71, 0.18, 0.07], [0.18, -2.71, 0.07], [-0.41, -0.41, -2.69]]}, {"site": "Sb1", "mean": 0.37, "tensor": [[0.97, 0, 0], [0, 0.04, 0], [0, 0, 0.1]]}, {"site": "Sb2", "mean": 0.9, "tensor": [[0.76, 0.09, 0], [0.09, 0.76, 0], [0, 0, 1.18]]}], "infrared_active_frequencies_cm-1": [94, 110, 117, 120, 137, 139, 142, 172, 177, 200, 202, 206, 212, 219], "permittivity_that_each_adds": [0.02, 0.11, 0.0, 0.0, 0.05, 0.04, 0.02, 0.07, 0.25, 0.77, 1.46, 0.07, 0.02, 0.01], "other_optical_frequencies_cm-1": [99, 116, 129, 159, 178, 186, 193], "highest_polar_longitudinal_frequency_cm-1": 219}, "ground_state": {"method": "r²SCAN", "program": "dft", "energy_above_hull_meV_per_atom": 0, "magnetic_order": "none"}, "notes_on_the_results": {"notes": ["The k-mesh may be coarse for the vibrations. It wasn't refined further, since a small error in their forces would change the static permittivity by under 4%.", "The least direct gap is only 1.15 eV in r²SCAN, whose gaps are usually too narrow, so the electronic permittivity and the figures that grow with it may be too large. In our tests r²SCAN's ε∞ was 7% above measurement in GaAs, but 29% in Cu₂O, whose band edge has d states.", "Of the 2.89 that the ions add to the mean permittivity, 1.46 comes from the vibration at 202 cm⁻¹ (kinetic energy 58% Zr and 38% Pd), 0.77 from that at 200 cm⁻¹ (60% Zr and 40% Pd) and 0.25 from that at 177 cm⁻¹ (57% Sb and 37% Pd). The lowest vibration that adds 0.1 or more is at 110 cm⁻¹ (67% Pd and 29% Sb), and adds 0.11. The polar vibrations' mean frequency, weighted by what each adds and taken over inverse squares, is 186 cm⁻¹.", "The lowest optical vibration's kinetic energy is 65% Sb and 31% Pd, and the highest one's 47% Zr, 33% Sb and 20% Pd.", "The remaining notes are on the crystal's structure and ground state.", "Without spin–orbit coupling, a narrow gap in r²SCAN of a compound of Sb, Te, Hg or Tl can be too wide as well as too narrow."]}, "run_times": {"this_property": ["r²SCAN DFPT Γ-point phonons, permittivity and Born charges with their ground state (11 atoms, 5×5×5 k-mesh, further k-points of its own for the field's response): 79 s on 16 vCPUs (AMD EPYC)."]}}